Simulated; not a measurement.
{"formula": "CaScAu2Si2", "space_group": "P-6m2", "property": "Mössbauer parameters", "of": {"nucleus": "197Au"}, "method": {"name": "r²SCAN", "program": "dft", "known_error": "Those of linear gold(I) were 11 to 38% too small, and those of square-planar gold(III) up to 1.9 mm/s off, most of all where the measured one is near zero."}, "notes": ["Spin–orbit coupling is left out, which can move the gradients at and beside Au. In our tests it moved some heavy elements' by next to nothing, and Bi's in Bi₂Se₃ by over half.", "The line was fitted to shifts from −1.47 to +2.45 mm/s, so one outside that range may be further off."], "structure": {"cell": {"a": 4.297, "c": 7.225}, "sites": [["Ca", "1a", 0, 0, 0], ["Sc", "1b", 0, 0, 0.5], ["Au", "2h", "1/3", "2/3", 0.2598], ["Si", "2i", "2/3", "1/3", 0.3098]], "relaxed_in": "r²SCAN", "starting_structure": "a calculated one, made by putting other elements into a structure from the Materials Project or the Crystallography Open Database and relaxing it with the learned potential PET-OMat"}, "values": {"sites": {"Au": {"isomer_shift_mm_per_s": null, "quadrupole_splitting_mm_per_s": 3.29, "Vzz_1e21_V_per_m2": 31.0, "asymmetry": 0, "Vzz_axis": "along c"}}}, "ground_state": {"method": "r²SCAN", "program": "dft", "energy_above_hull_meV_per_atom": 11, "magnetic_order": "none"}, "notes_on_the_results": {"notes": ["The parameters are for atoms at rest. Velocities are for the γ ray of 77.3 keV. The splitting has the sign of eQVzz, for the ground level's tabulated quadrupole moment Q of +547 mb (Stone, IAEA, INDC(NDS)-0833, 2021).", "At Au the isomer shift comes out as +4.18 mm/s.", "By Löwdin's projections in the DFT code, Au's d orbitals hold 9.57 electrons, and dxy + dx²−y² − (dxz + dyz)/2 − dz² is −0.09, with z along the axis of Vzz. These counts move charge from anions to cations, so they compare only between sites with like neighbours, and to about 0.03 electron. A positive imbalance makes Vzz more positive, but uneven p orbitals, which aren't counted, often outweigh it.", "The isomer shift is against a source in Pt, from the density at the nucleus by a straight line that is fitted to the measured shifts of 12 sites. It misses those by nearly a fifth of their range, so the shift isn't given as a value."]}, "run_times": {"this_property": ["r²SCAN single point with electric field gradients (6 atoms, 4,332 k-points): 30 s on 4 vCPUs (Intel Xeon).", "r²SCAN single point with electric field gradients on a coarser k-mesh as a check (6 atoms, 2,025 k-points): 14 s on 4 vCPUs (AMD EPYC).", "r²SCAN single point (6 atoms, 1,008 k-points): 16 s on 4 vCPUs (AMD EPYC).", "Together these used 4.0 vCPU-minutes."]}}